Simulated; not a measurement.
{"title": "SiH₂ leaving (*Si)SiH₂(OH), on Si(111), with one H on each top Si atom", "sort": "elimination of a divalent product", "process": "chemical etching, by neutral molecules or atoms in a vacuum, with no ions, light or solvent", "equation": "(*Si)SiH₂(OH) → *Si(OH) + SiH₂(g)", "notation": "A star marks an atom that is bound to the rest of the solid, a dot a dangling bond, and (g) one molecule or atom in the gas.", "surface": "Si(111), with one H on each top Si atom. In place of one H, a further Si atom with H, H and OH was bound to the surface.", "series": [{"series": "A surface atom hands back one end group and leaves with two (the surface: Si(111), with one H on each top Si atom; the site: 1; the atom's end groups: H₂(OH); the atom's bonds to the solid: 1; the added atom: Si)", "what_changes": "the group that moves", "here": "OH"}, {"series": "A surface atom hands back one end group and leaves with two (the surface: Si(111), with one H on each top Si atom; the site: 1; the atom's bonds to the solid: 1; the added atom: Si; the group that moves: OH)", "what_changes": "the atom's end groups", "here": "H₂(OH)"}], "method": {"slab": "The slab was cut from the bulk crystal, with 3 bilayers and an H-capped back. The lowest bilayer and its H are held. For this record DFT relaxed all but the 27 held atoms of the slab's 76 (Si₅₅H₂₀O), in a periodic cell of 11.53 by 11.53 Å at 120° (1.15 nm²) that is 25 Å high.", "dft": "Plane-wave PAW DFT, with a cutoff of 540 eV (around which the plane waves fade out), a 2×2 mesh of k-points shifted from Γ by 0.5 and 0.5 of a step, Gaussian smearing of 0.01 eV and a dipole correction. Each gas is one molecule in a box, at the same cutoff. Structures were converged on r²SCAN+rVV10's own forces, to 0.03 eV/Å unless a doubt says otherwise, by our optimiser, in which a learned potential only chooses the next point. Each energy is then a single point with a search for lower electronic states, magnetic ones included. The values in HSE06-D3(BJ), rev-vdW-DF2, RPBE and ωB97M-V are such single points on r²SCAN+rVV10's structures, and not those methods' own minima or saddles. RPBE has no dispersion term, so can put a state that dispersion binds, as it does a large adsorbed molecule, far too high.", "search": "Paths were searched with the potential PET-MAD (PET-MAD-S 1.6, learned from r²SCAN without spin), with D3(BJ) added. From 1 choice of reacting atoms it relaxed 112 poses with the bonds half made, tried to climb from 19 of them to saddles, and drove the bonds from 10 other starts, and found 11 paths, repeats included. 3 of the lowest paths were then tried in DFT. The record gives the lowest, preferring those without side reactions. Each saddle has a negative curvature in DFT, and was followed down on both sides. A lower path, or another reaction altogether, may exist. Beside those counts, a second search from 40 new starts, with another learned potential, offered DFT two further paths. The path that is given came from it. The lowest product was also sought by a second search, from new starts.", "clusters": "A value “on a cluster” is the slab's in ωB97M-V, plus the named method's less ωB97M-V's on H12OSi5, which is cut from each structure around the reacting atoms, with H on its 9 cut bonds. A gas is its own cluster. Those runs are the DFT code's, all-electron and scalar-relativistic, with the functionals in x2c-TZVPPall with added diffuse functions, and with no counterpoise correction. CCSD(T) is on restricted Hartree–Fock orbitals, with a frozen core and frozen natural orbitals, in x2c-TZVPPall, and MP2 adds the step to x2c-QZVPPall with diffuse functions, without extrapolating. Whatever the cluster leaves out, such as most of a molecule's binding by dispersion, stays the hybrid's. As a test of the cut, the change from r²SCAN+rVV10 to ωB97M-V in the reaction energy differs by 0.08 eV between cluster and slab, or 2% of that value.", "zero_point_terms": "They are harmonic, from the vibrations of 9 atoms at and around the reacting bonds, with all the others held.", "warnings": "The optimiser's points go through the program's interface for dynamics, which can warn of a trajectory's energy whenever the search jumps to an unrelated structure. A real change of electronic state at a given structure shows against its single point, and is then listed as a doubt."}, "known_errors": ["Against seven measured activation energies of eliminations from silanes, halodisilanes and germanes in the gas, r²SCAN+rVV10 with zero-point terms was off by 0.18 eV on average (8%), and missed our mark on the changes between like reactions (0.28 eV off, or about 100% of their mean size). On those molecules ωB97M-V (7%) and CCSD(T) (5%) met our marks. Taking SiF₂, SiCl₂, GeCl₂ or GeBr₂ out of a whole dimer on a perfect (100) terrace needed about twice the energy that their measured desorption temperatures imply (2.1 eV or 93% more, for an assumed prefactor of 10¹⁴ per second), which missed our mark, so a real face probably loses them by another route.", "In a random 44 steps with a whole barrier, a harder search from another seed moved that by a mean 0.04 eV (3%), and lowered no highest saddle by over 0.05 eV, but in two it found only a barrier 0.3 or 0.5 eV (5 or 48%) higher. Of eight with a partial or stray path, it lowered one by 1.05 eV (75% of those barriers' mean). Of 11 with no barrier, it gave a saddle in one. ", "Energies are electronic ones, extrapolated to no smearing, with no zero-point, thermal or entropy terms and no spin–orbit coupling. They hold for this slab and coverage, and the slab's size wasn't varied for this case."], "doubts": ["Some of these results are doubtful; see the notes after them."], "reacting_bonds": {"mechanism_searched": "The reacting Si atom hands OH to the Si atom below it, and leaves.", "site_and_mechanism": "directly", "bonds_to_form": ["Si46–O75"], "bonds_to_break": ["Si72–O75", "Si72–Si46"]}, "outcome": "One saddle was found on the path. After that the new bonds are made, but what leaves had to be dragged off, and fell back when it was let go, so the path's end is no minimum. The path's end lies 1.02 eV above the saddle, so the whole step needs more than its barrier. The step's largest rise is from the surface before the step to the products apart.", "values": [{"quantity": "barrier, for a part of the step", "definition": "The energy of the saddle less that of the surface before the step. The path itself starts 0.05 eV above the latter, and no barrier between those two was calculated.", "eV": {"r²SCAN+rVV10": 1.94, "CCSD(T) on a cluster": 2.03, "HSE06-D3(BJ)": 1.96, "rev-vdW-DF2": 1.8, "RPBE": 1.95, "ωB97M-V": 1.9}, "agreement": "The slab's 4 methods with dispersion span 0.16 eV, or 8% of r²SCAN+rVV10's value.", "zero_point_term_to_add_eV": {"r²SCAN+rVV10": -0.05}}, {"quantity": "largest rise", "definition": "Each method's own largest rise from one state to a later one, between the reactants and the products, among the states that it calculated. In r²SCAN+rVV10 it's from the surface before the step to the products apart.", "eV": {"r²SCAN+rVV10": 3.08, "CCSD(T) on a cluster": 2.87, "HSE06-D3(BJ)": 3.17, "rev-vdW-DF2": 2.84, "RPBE": 2.5, "ωB97M-V": 2.8}, "agreement": "The slab's 4 methods with dispersion span 0.37 eV, or 12% of r²SCAN+rVV10's value.", "zero_point_term_to_add_eV": {"r²SCAN+rVV10": -0.18}}, {"quantity": "reaction energy", "definition": "The energy of the products apart less that of the surface before the step. It's negative where the step releases energy. The surface after is the lowest of 3 relaxed forms.", "eV": {"r²SCAN+rVV10": 3.08, "CCSD(T) on a cluster": 2.87, "HSE06-D3(BJ)": 3.17, "rev-vdW-DF2": 2.84, "RPBE": 2.5, "ωB97M-V": 2.8}, "agreement": "The slab's 4 methods with dispersion agree on the sign, and span 0.37 eV, or 12% of r²SCAN+rVV10's value. RPBE, without dispersion, has the same sign as r²SCAN+rVV10.", "zero_point_term_to_add_eV": {"r²SCAN+rVV10": -0.18}}], "notes": ["Where two minima follow each other on the path, the saddle between them wasn't located. They can differ in conformation or in bonding.", "A separate search over sites and conformers found no product of this equation alone that lies more than 0.05 eV below this path's.", "No rate is given, since the barrier or the vibrations that were calculated don't support one."], "states": {"about": "All of these are r²SCAN+rVV10's, unless a key names another method. An atom's number is its place in the cell, and a bonded neighbour is any atom within about 1.3 times the sum of the covalent radii, which at a saddle can be a mere contact. Energies count from the surface before the step, with any arriving gas far away. An imaginary wavenumber is from DFT's curvature along a direction that the optimiser's model gave, so its size is a lower limit. Stiff vibrations are the harmonic ones above 1300 cm⁻¹, of the atoms around the reacting bonds alone. Bader's charges are left out where their basins were doubtful, and on a slab with covalent bonds between like atoms, where their signs can mislead. Löwdin's are on another scale, and are too positive by the electrons that their orbitals miss, as their mean shows. A slab's gap and edges are those of the whole thin slab at its k-points, surface states and underside included, so they aren't the material's own. Those points omit Γ, so they can overstate even the slab's gap, and serve only to compare states. Where a molecule has no bound empty level, its LUMO is a state of its box. The dipole is the whole cell's, and is positive where its positive end is on top.", "in_order": [{"state": "the surface before the step", "is": "a minimum", "energy_eV": 0.0, "lengths_Å": {"Si46–O75": 3.32, "Si72–O75": 1.65, "Si72–Si46": 2.35}, "stiff_vibrations_per_cm": [2175, 2223, 3801], "bonded_neighbours_Å": {"Si46": "Si37 2.35, Si43 2.35, Si72 2.35, Si45 2.35", "Si72": "H73 1.48, H74 1.49, O75 1.65, Si46 2.35", "O75": "H76 0.96, Si72 1.65"}, "loewdin_charges_e": {"Si46": -0.04, "Si72": 0.87, "O75": -0.75, "mean of all atoms": 0.04}, "gap_eV": {"r²SCAN+rVV10": 1.42, "HSE06-D3(BJ)": 1.85}, "band_edges_from_the_vacuum_eV": {"r²SCAN+rVV10": {"highest_filled": -5.24, "lowest_empty": -3.81}, "HSE06-D3(BJ)": {"highest_filled": -5.49, "lowest_empty": -3.64}}, "dipole_e_Å": -0.12}, {"state": "the path's start", "is": "a minimum", "energy_eV": 0.05, "lengths_Å": {"Si46–O75": 3.22, "Si72–O75": 1.65, "Si72–Si46": 2.34}}, {"state": "the saddle", "is": "a saddle", "energy_eV": 1.94, "lengths_Å": {"Si46–O75": 1.83, "Si72–O75": 1.83, "Si72–Si46": 2.55}, "angles_deg": {"Si72–O75–Si46": 88, "Si72–Si46–O75": 46}, "imaginary_wavenumber_per_cm": 47, "stiff_vibrations_per_cm": [2113, 2131, 3635], "bonded_neighbours_Å": {"Si46": "O75 1.83, Si37 2.34, Si45 2.35, Si43 2.39, Si72 2.55", "Si72": "H73 1.50, H74 1.50, O75 1.83, Si46 2.55", "O75": "H76 0.97, Si46 1.83, Si72 1.83"}, "loewdin_charges_e": {"Si46": 0.43, "Si72": 0.43, "O75": -0.67, "mean of all atoms": 0.04}, "gap_eV": {"r²SCAN+rVV10": 1.41, "HSE06-D3(BJ)": 1.84}, "dipole_e_Å": 0.1}, {"state": "intermediate 1", "is": "a minimum", "energy_eV": 1.93, "lengths_Å": {"Si46–O75": 1.77, "Si72–O75": 1.87, "Si72–Si46": 2.79}}, {"state": "the path's end", "is": "no minimum, but the point to which the atoms were dragged", "energy_eV": 2.96, "lengths_Å": {"Si46–O75": 1.67, "Si72–O75": 3.62, "Si72–Si46": 5.17}}, {"state": "the surface after the step", "is": "a minimum", "lengths_Å": {"Si46–O75": 1.66}, "stiff_vibrations_per_cm": [3840], "bonded_neighbours_Å": {"Si46": "O75 1.66, Si45 2.34, Si37 2.35, Si43 2.35", "O75": "H76 0.96, Si46 1.66"}, "loewdin_charges_e": {"Si46": 0.64, "O75": -0.74, "mean of all atoms": 0.04}, "gap_eV": {"r²SCAN+rVV10": 1.41, "HSE06-D3(BJ)": 1.84}, "band_edges_from_the_vacuum_eV": {"r²SCAN+rVV10": {"highest_filled": -4.97, "lowest_empty": -3.56}, "HSE06-D3(BJ)": {"highest_filled": -5.22, "lowest_empty": -3.38}}, "dipole_e_Å": 0.04}, {"state": "the leaving gas", "is": "a molecule of SiH₂", "stiff_vibrations_per_cm": [2041, 2046], "bonded_neighbours_Å": {"Si72": "H73 1.52, H74 1.52"}, "loewdin_charges_e": {"Si72": 0.29, "mean of all atoms": 0.05}, "homo_lumo_gap_eV": {"r²SCAN+rVV10": 2.58, "HSE06-D3(BJ)": 3.01}}]}, "structures": {"about": "Positions in Å of the reacting groups and the atoms that hold them, with the vacuum along +z. The minima and saddles are r²SCAN+rVV10's. The slab is periodic in its plane, so two bonded atoms may be printed a cell apart.", "the path's start": "Si37 5.77 5.55 13.77; Si43 1.92 5.55 13.77; Si45 3.85 2.21 13.76; Si46 3.85 4.43 14.53; Si72 3.84 4.36 16.87; H73 2.63 3.65 17.37; H74 5.03 3.61 17.37; O75 3.88 5.93 17.39; H76 3.86 6.09 18.34", "the saddle": "Si37 5.78 5.55 13.79; Si43 1.96 5.54 13.72; Si45 3.85 2.22 13.80; Si46 3.88 4.43 14.59; Si72 4.77 3.72 16.87; H73 4.01 2.63 17.57; H74 5.36 4.50 18.01; O75 3.41 4.81 16.31; H76 2.49 4.86 16.62", "the surface after the step": "Si37 5.76 5.54 13.76; Si43 1.93 5.54 13.76; Si45 3.84 2.21 13.77; Si46 3.85 4.43 14.55; O75 3.85 4.32 16.21; H76 3.86 5.14 16.70"}, "notes_on_the_results": {"doubts": ["The single point of the leaving gas has a force of 0.24 eV/Å, where the run that made its structure had 0.00."]}, "run_times": ["relaxations with the learned potential PET-MAD and D3(BJ) (76 atoms): 63 s on 8 vCPUs (AMD EPYC).", "r²SCAN+rVV10 relaxation, with the learned potential PET-MAD choosing the steps, 9 runs (73 to 76 atoms): 30 to 122 s each on 16 vCPUs (AMD EPYC, Intel Xeon, Intel Xeon 6975P-C).", "r²SCAN+rVV10 single point, with a search for lower electronic states, 13 runs (73 to 76 atoms): 43 to 245 s each on 16 vCPUs (AMD EPYC, Intel Xeon).", "search for the step's paths with the learned potential PET-MAD and D3(BJ) (76 atoms): 1,700 s on 16 vCPUs (AMD EPYC).", "starts for a second search with the learned potential PET-MAD and D3(BJ) (76 atoms): 226 s on 8 vCPUs (Intel Xeon).", "searches for saddles and their ends with a learned potential, and not DFT (76 atoms): 52 s on one shared H100.", "single points on a second search's paths with the learned potential PET-MAD and D3(BJ) (76 atoms): 45 s on 4 vCPUs (Intel Xeon).", "r²SCAN+rVV10 search for saddles and their ends in the DFT code, with the learned potential PET-MAD choosing the steps (76 atoms): 1,547 s on 16 vCPUs (Intel Xeon).", "search for the lowest product with the learned potential PET-MAD and D3(BJ) (76 atoms): 125 s on 16 vCPUs (Intel Xeon).", "first guesses at the step's saddles with the learned potential PET-MAD and D3(BJ) (76 atoms): 207 s on 16 vCPUs (Intel Xeon).", "relaxations with a learned potential, and not DFT (73 atoms): 7 s on one shared H100.", "checks of the proposed structures with the learned potential PET-MAD and D3(BJ) (76 atoms): 13 s on 8 vCPUs (Intel Xeon).", "r²SCAN+rVV10 relaxation of a molecule in the DFT code, with the learned potential PET-MAD choosing the steps (3 atoms): 16 s on 8 vCPUs (AMD EPYC).", "r²SCAN+rVV10 single point of a molecule in the DFT code, with a search for lower electronic states (3 atoms): 74 s on 8 vCPUs (AMD EPYC).", "rev-vdW-DF2 single point of a molecule in the DFT code, with a search for lower electronic states (3 atoms): 23 s on 8 vCPUs (AMD EPYC).", "RPBE single point of a molecule in the DFT code, with a search for lower electronic states (3 atoms): 15 s on 8 vCPUs (AMD EPYC).", "HSE06-D3(BJ) single point of a molecule in the DFT code, with a search for lower electronic states (3 atoms): 52 s on 8 vCPUs (Intel Xeon).", "ωB97M-V single point of a molecule in the DFT code, with a search for lower electronic states (3 atoms): 80 s on 8 vCPUs (Intel Xeon).", "rev-vdW-DF2 single point, with a search for lower electronic states (76 atoms): 33 s on 16 vCPUs (AMD EPYC).", "RPBE single point, with a search for lower electronic states (76 atoms): 25 s on 16 vCPUs (AMD EPYC).", "HSE06-D3(BJ) single point, with a search for lower electronic states (76 atoms): 14 s on one H200.", "ωB97M-V single point, with a search for lower electronic states (76 atoms): 32 s on one H200.", "rev-vdW-DF2 single points on 2 structures in the DFT code, with a search for lower electronic states (76 atoms): 69 s on 16 vCPUs (AMD EPYC).", "RPBE single points on 2 structures in the DFT code, with a search for lower electronic states (76 atoms): 58 s on 16 vCPUs (AMD EPYC).", "HSE06-D3(BJ) single points on 2 structures in the DFT code, with a search for lower electronic states (76 atoms): 24 s on one H200.", "ωB97M-V single points on 2 structures in the DFT code, with a search for lower electronic states (76 atoms): 63 s on one H200.", "r²SCAN+rVV10 force constants by finite differences in the DFT code, 3 runs (73 to 76 atoms): 201 to 398 s each on 16 vCPUs (AMD EPYC).", "r²SCAN+rVV10 force constants by finite differences in the DFT code (3 atoms): 57 s on 8 vCPUs (Intel Xeon).", "single points of a molecule or a capped cluster in HSE06-D3(BJ), ωB97M-V, r²SCAN+rVV10, in a triple-zeta basis, in the DFT code, 4 runs (3 to 18 atoms): 9 to 24 s each on 8 vCPUs (AMD EPYC, Intel Xeon).", "CCSD(T) of a molecule or a capped cluster in a triple-zeta basis, with MP2 in a quadruple-zeta one, in the DFT code, 2 runs (18 atoms): 39 to 71 s each on 16 vCPUs (AMD EPYC).", "CCSD(T) of a molecule or a capped cluster in a triple-zeta basis, with MP2 in a quadruple-zeta one, in the DFT code, 2 runs (3 to 15 atoms): 10 to 50 s each on 8 vCPUs (AMD EPYC, Intel Xeon)."]}